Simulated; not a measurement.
{"formula": "LiPd", "space_group": "Pm-3m", "property": "optical response and colour of a metal", "method": {"name": "r²SCAN", "program": "dft", "known_error": "In our tests on 21 metals, its reflectance near 633 nm missed the measured one by 4 percentage points in the median, but by 19 to 28 in copper, TiN and AuAl₂, and in an earlier test by 38 in VN."}, "notes": ["The spectrum is that of independent particles, without local fields or spin–orbit coupling. The free electrons' damping isn't calculated, but taken as 0.1 eV. The transitions between bands are smeared by 0.1 eV, and their lifetimes, which would smooth peaks and dips, are left out.", "A reflectance is a flat surface's at normal incidence, and the colour is that of its mirror reflection in daylight. They and ε are means over polarisations. The film is free-standing and has that mean ε, and the sunlight is AM1.5G. The sphere is far smaller than the wavelength, and a value for a range is a mean over photon energy.", "The lowest plasmon is taken as the first energy at which ε₁ rises through zero with an ε₂ under 2, or under 5 if that zero is sharp. The strongest peak of energy loss can lie far higher.", "The remaining notes are on the crystal's structure and ground state.", "A real form can lie above another if it is made at high pressure or temperature. DFT can also misrank two forms, as r²SCAN puts rutile above anatase, and hcp Co above bcc."], "values": {"unscreened_plasma_energy_of_free_electrons_eV": 7.21, "lowest_plasmon_eV": 7.8, "interband_onset_eV": 1.09, "reflectance_percent": {"450 nm": 55, "550 nm": 58, "633 nm": 57, "650 nm": 58}, "permittivity_at_633_nm": {"ε1": -5.5, "ε2": 14}, "interband_ε2": {"0.5 eV": 0.03, "0.75 eV": 0.01, "1 eV": 0.14, "1.25 eV": 5.7, "1.5 eV": 12, "2 eV": 14, "3 eV": 8.4, "5 eV": 3.6}, "plasmonic_quality_−ε1/ε2_at_633_nm": 0.38, "colour_CIELAB": {"L*": 80, "a*": -1, "b*": 2, "C*": 3}, "sunlight_absorbed_by_an_opaque_piece_percent": 33, "daylight_through_a_10_nm_film_percent": 31, "absorption_of_a_small_sphere_in_water_um2_per_um3": {"400 to 700 nm": 23, "700 to 1350 nm": 7.4}, "mean_interband_ε2_from_800_to_2500_nm": 3.3}, "structure": {"cell": {"a": 2.96}, "sites": [["Li", "1a", 0, 0, 0], ["Pd", "1b", 0.5, 0.5, 0.5]], "relaxed_in": "r²SCAN", "starting_structure": "a measured one from the Crystallography Open Database"}, "ground_state": {"method": "r²SCAN", "program": "dft", "energy_above_hull_meV_per_atom": 23, "magnetic_order": "none"}, "notes_on_the_results": {"notes": ["With the transitions between bands, the lowest plasmon lies at 7.80 eV, where the mean ε₁ rises through zero and ε₂, with the free electrons' part, is 1.2.", "Up to 8 eV, the mean ε₂ of the transitions between bands has a local peak of 14 at 1.8 eV. It first reaches 1 at 1.09 eV. A clear window, in which it stays under 1 just above the plasmon, is looked for only where the plasmon lies under 5 eV.", "The absorption of a small sphere of it in water has no strong, clear peak between 0.5 and 5 eV, but rises to 134 μm² per μm³ by 5 eV. The sphere's plasmon needs ε₁ near −3.5 and a small ε₂.", "The remaining notes are on the crystal's structure and ground state.", "The crystal lies 23 meV per atom above another structure of this formula, a measured one (COD 1540314) in space group P-6m2."]}, "run_times": {"this_property": ["r²SCAN single point with independent-particle optics (2 atoms, 2,916 k-points, 15 empty bands): 12 s on 4 vCPUs (AMD EPYC)."]}}